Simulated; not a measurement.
{"formula": "Ca2NiF6", "space_group": "P4_2/mnm", "property": "phonon spectrum", "method": {"name": "harmonic phonons by finite displacements in r²SCAN+U", "program": "Our DFT code for the forces and phonopy 4.13 for the interpolation, with our own scripts for the force constants and sums", "known_error": "In our tests of r²SCAN, 11 of 136 crystals with a measured structure had an imaginary mode, and in 7 crystals whose lowest mode was at 20i to 73i cm⁻¹, VASP's lay within 9 cm⁻¹ of it."}, "notes": ["The force constants are from frozen waves at 6 distinct wavevectors, on a superlattice that is at least 10 Å across.", "The LO–TO splitting is from Born charges and ε∞ found by perturbation theory in our DFT code with PBEsol+U, on the crystal as relaxed in PBEsol+U, with a U of 6.2 eV on Ni, so the longitudinal modes and the highest frequency are less sure than the rest.", "The optical frequencies at Γ are without the shift of the longitudinal modes.", "The zone's boundary is listed only where a wave doubles the cell.", "The dispersion's lines are in the reciprocal axes of the conventional cell, and run from Γ up to the wave that doubles the primitive cell. A point with * is interpolated, which is least sure for the lowest branches, and can make a real mode imaginary. At ζ = 0 the longitudinal modes have their shift for that direction.", "A negative frequency is an imaginary one.", "The remaining notes are on the crystal's structure and ground state.", "In our tests on five chlorides and bromides, the gap in r²SCAN with a U was up to 1.5 eV too narrow. We have tested no fluoride, whose gap may be several eV too narrow.", "r²SCAN+U can choose the wrong magnetic order, or give one to a crystal that really has none."], "caution": "Some of these results are doubtful; see the notes after them.", "structure": {"cell": {"a": 5.008, "c": 10.138}, "sites": [["Ca", "4e", 0, 0, 0.334], ["Ni", "2a", 0, 0, 0], ["F", "4f", 0.2859, 0.2859, 0], ["F", "8j", 0.3141, 0.3141, 0.3476]], "relaxed_in": "r²SCAN+U (U = 2.4 eV on Ni)", "starting_structure": "a calculated one from the Alexandria database"}, "values": {"has_imaginary_modes": true, "most_imaginary_frequency_cm-1": -16, "most_imaginary_at": "M", "highest_frequency_cm-1": 516, "optical_frequencies_at_gamma_cm-1": [43, 65, 65, 94, 98, 98, 132, 132, 136, 137, 152, 152, 182, 187, 187, 196, 213, 221, 221, 227, 230, 238, 238, 265, 269, 271, 271, 291, 291, 300, 300, 312, 312, 319, 333, 341, 342, 348, 368, 368, 371, 375, 375, 377, 384, 384, 439, 459, 462, 468, 491], "highest_longitudinal_frequency_at_gamma_cm-1": 516, "frequencies_at_zone_boundary_cm-1": {"M": [-16, -16, 65, 65, 93, 93, 114, 114, 114, 114, 135, 135, 136, 136, 143, 143, 166, 166, 175, 175, 226, 226, 235, 235, 264, 264, 273, 273, 274, 274, 305, 305, 316, 316, 327, 327, 340, 340, 340, 340, 345, 345, 368, 368, 376, 376, 386, 386, 431, 431, 444, 444, 467, 467], "A": [22, 22, 74, 74, 92, 92, 114, 114, 134, 134, 136, 136, 137, 137, 151, 151, 162, 162, 166, 166, 203, 203, 210, 210, 271, 271, 282, 282, 292, 292, 318, 318, 319, 319, 328, 328, 328, 328, 331, 331, 350, 350, 369, 369, 376, 376, 384, 384, 428, 428, 445, 445, 467, 467], "Z": [41, 41, 44, 44, 67, 67, 97, 97, 112, 112, 139, 139, 161, 161, 161, 161, 185, 185, 188, 188, 192, 192, 224, 224, 264, 264, 270, 270, 282, 282, 288, 288, 293, 293, 314, 314, 338, 338, 346, 346, 368, 368, 370, 370, 375, 375, 384, 384, 442, 442, 470, 470, 499, 499], "R": [84, 84, 92, 92, 107, 107, 111, 111, 128, 128, 154, 154, 158, 158, 166, 166, 178, 178, 178, 178, 191, 191, 210, 210, 249, 249, 250, 250, 281, 281, 291, 291, 308, 308, 308, 308, 328, 328, 339, 339, 355, 355, 381, 381, 389, 389, 391, 391, 423, 423, 464, 464, 497, 497], "X": [85, 85, 88, 88, 106, 106, 107, 107, 127, 127, 131, 131, 162, 162, 164, 164, 182, 182, 184, 184, 208, 208, 212, 212, 260, 260, 262, 262, 272, 272, 279, 279, 303, 303, 307, 307, 327, 327, 337, 337, 342, 342, 379, 379, 397, 397, 402, 402, 435, 435, 442, 442, 504, 504]}, "dispersion_cm-1": {"(ζ, 0, 0)": {"ζ = 0": [0, 0, 0, 43, 65, 65, 94, 98, 99, 132, 132, 136, 137, 152, 170, 182, 187, 196, 206, 213, 221, 221, 227, 230, 238, 239, 265, 269, 271, 271, 291, 293, 300, 300, 312, 313, 319, 333, 341, 342, 348, 368, 368, 371, 375, 376, 377, 384, 439, 459, 462, 468, 491, 516], "ζ = 1/4*": [45, 64, 69, 86, 89, 93, 93, 108, 109, 116, 133, 134, 141, 160, 162, 164, 189, 194, 204, 207, 209, 214, 221, 228, 228, 251, 270, 271, 273, 276, 280, 288, 301, 304, 307, 311, 322, 331, 338, 338, 340, 344, 369, 375, 381, 381, 394, 416, 438, 447, 452, 454, 493, 513], "ζ = 1/2": [85, 85, 88, 88, 106, 106, 107, 107, 127, 127, 131, 131, 162, 162, 164, 164, 182, 182, 184, 184, 208, 208, 212, 212, 260, 260, 262, 262, 272, 272, 279, 279, 303, 303, 307, 307, 327, 327, 337, 337, 342, 342, 379, 379, 397, 397, 402, 402, 435, 435, 442, 442, 504, 504]}, "(ζ, ζ, 0)": {"ζ = 0": [0, 0, 0, 43, 65, 65, 94, 98, 99, 132, 132, 136, 137, 152, 170, 182, 187, 196, 206, 213, 221, 221, 227, 230, 238, 239, 265, 269, 271, 271, 291, 293, 300, 300, 312, 313, 319, 333, 341, 342, 348, 368, 368, 371, 375, 376, 377, 384, 439, 459, 462, 468, 491, 516], "ζ = 1/4*": [44, 44, 61, 81, 91, 103, 103, 117, 118, 132, 134, 142, 142, 147, 155, 169, 178, 180, 185, 186, 201, 212, 233, 248, 249, 261, 262, 263, 272, 272, 273, 303, 305, 308, 312, 318, 322, 329, 335, 337, 352, 352, 369, 376, 378, 386, 397, 405, 428, 434, 453, 455, 483, 503], "ζ = 1/2": [-16, -16, 65, 65, 93, 93, 114, 114, 114, 114, 135, 135, 136, 136, 143, 143, 166, 166, 175, 175, 226, 226, 235, 235, 264, 264, 273, 273, 274, 274, 305, 305, 316, 316, 327, 327, 340, 340, 340, 340, 345, 345, 368, 368, 376, 376, 386, 386, 431, 431, 444, 444, 467, 467]}, "(0, 0, ζ)": {"ζ = 0": [0, 0, 0, 43, 65, 65, 94, 98, 98, 132, 132, 136, 137, 152, 152, 182, 187, 187, 196, 213, 221, 221, 227, 230, 238, 238, 265, 270, 271, 271, 291, 291, 300, 300, 312, 312, 328, 341, 342, 348, 368, 368, 371, 375, 375, 377, 384, 384, 437, 459, 462, 468, 491, 502], "ζ = 1/4*": [22, 22, 50, 57, 59, 59, 84, 97, 97, 137, 137, 145, 150, 155, 155, 162, 175, 187, 187, 206, 206, 217, 227, 228, 252, 252, 254, 271, 271, 289, 289, 292, 297, 297, 313, 313, 330, 341, 343, 348, 368, 368, 370, 374, 375, 375, 384, 384, 438, 451, 465, 471, 494, 502], "ζ = 1/2": [41, 41, 44, 44, 67, 67, 97, 97, 112, 112, 139, 139, 161, 161, 161, 161, 185, 185, 188, 188, 192, 192, 224, 224, 264, 264, 270, 270, 282, 282, 288, 288, 293, 293, 314, 314, 338, 338, 346, 346, 368, 368, 370, 370, 375, 375, 384, 384, 442, 442, 470, 470, 499, 499]}}, "density_of_states": {"bin_width_cm-1": 40, "percent_of_modes": [1, 5, 11, 12, 11, 6, 9, 12, 12, 10, 4, 5, 3], "percent_imaginary": "<0.1"}, "mean_frequency_cm-1": null, "zero_point_energy_meV_per_atom": null, "vibrational_entropy_J_per_K_mol_atoms": null, "isochoric_heat_capacity_J_per_K_mol_atoms": null}, "ground_state": {"method": "r²SCAN+U", "program": "our DFT code", "energy_above_hull_meV_per_atom": 71, "magnetic_order": "ferromagnetic", "kind_of_order_is_decided_in_this_method": false}, "notes_on_the_results": {"notes": ["There are imaginary modes at 1 of the 6 wavevectors that were calculated. The lowest calculated mode is 16i cm⁻¹ at M. It has 53% of its kinetic energy on F and 47% on Ca. So the crystal would probably distort at 0 K, unless zero-point motion prevents it. Heat can make such a structure stable, which harmonic phonons can't show.", "The sums over the modes don't count as values, since they need every mode to be real. With every imaginary mode taken as a real one of the same size, the sums over the zone give a mean frequency of 258 cm⁻¹, a zero-point energy of 47.9 meV per atom, and at 298 K an entropy of 24.8 and a heat capacity of 21.6 J/(K·mol of atoms).", "The forces are those of its calculated ferromagnetic order at 0 K.", "The remaining notes are on the crystal's structure and ground state.", "The magnetic order is undecided, since the lowest states are too close to rank with confidence.", "The gap depends on the order: in r²SCAN+U and on the same k-points, another state, with opposed spins and no net moment, has a gap that is 0.07 eV wider."]}, "run_times": {"this_property": ["Our DFT code, r²SCAN+U single point (18 atoms, 64 k-points, spin-polarised): 22 s on 4 vCPUs (AMD EPYC).", "Our DFT code, r²SCAN+U single point, 41 runs (spin-polarised): from 13 s (18 atoms, 64 k-points) to 44 s (36 atoms, 32 k-points) on 16 vCPUs (AMD EPYC), summing to 22 min.", "Our DFT code, PBEsol+U single point, 2 runs (18 atoms, spin-polarised): 13 s (75 k-points) and 19 s (144 k-points) on 4 vCPUs (AMD EPYC).", "Our DFT code, PBEsol+U relaxation (18 atoms, 75 k-points, spin-polarised, 5 steps): 10 s on 16 vCPUs (AMD EPYC).", "Our DFT code, PBEsol+U single point with band energies (18 atoms, 144 k-points, bands at 43 k-points, spin-polarised): 18 s on 16 vCPUs (AMD EPYC).", "Our DFT code, PBEsol+U single point with band energies (18 atoms, 144 k-points, bands at 18 k-points, spin-polarised): 26 s on 4 vCPUs (AMD EPYC).", "Our DFT code, PBEsol+U DFPT permittivity and Born charges with their ground state (18 atoms, 75 k-points, further k-points of its own for the field's response, spin-polarised): 33 s on 16 vCPUs (AMD EPYC).", "phonopy, phonon spectrum and thermal properties from given force constants (18 atoms): 4 s on 4 vCPUs (Intel Xeon).", "phonopy, phonon density of states from given force constants (18 atoms): 3 s on 4 vCPUs (Intel Xeon).", "phonopy, phonon dispersion from given force constants (18 atoms): 3 s on 4 vCPUs (Intel Xeon).", "Together these used 6.3 vCPU-hours."]}}